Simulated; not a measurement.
{"formula": "Hf3Ti2Zn", "space_group": "Cmmm", "property": "magnetic ground state among collinear orders", "method": {"name": "r²SCAN", "program": "dft", "known_error": "On metals with no moment on V to Ni or in an f shell in our tests, it told rightly whether a magnet has a net moment or is an antiferromagnet in 4 of 7, gave moments to 7 of 18 that have no magnetic order, and made weak magnets' moments several times too large. Its competing phases and elements may have used any of our builds. Put on one zero, their energies agreed within 0.13 meV per atom in nine of ten, but about one magnetic run in fifty ended in another state."}, "notes": ["The moments are spins alone, and a site's is that within a sphere whose radius is about 0.4 of its atom's shortest bond.", "The values with spin–orbit coupling rest on a further run, with no atom moved and the spins started along c. All the others leave it out.", "r²SCAN can give a metal moments that are too large, or that the real one lacks, and can choose the wrong order."], "caution": "Some of these results are doubtful; see the notes after them.", "structure": {"cell": {"a": 4.469, "b": 13.281, "c": 3.893}, "sites": [["Hf", "2a", 0, 0, 0], ["Hf", "4i", 0, 0.3366, 0], ["Ti", "4j", 0, 0.1705, 0.5], ["Zn", "2c", 0.5, 0, 0.5]], "relaxed_in": "r²SCAN", "starting_structure": "a calculated one from the Alexandria database"}, "values": {"magnetic_order": "antiferromagnetic", "kind_of_order_is_decided_in_this_method": true, "net_moment_μB_per_formula_unit": 0.0, "site_moments_μB": {"Ti": [1.04, -1.04]}, "with_spin_orbit": {"sizes_of_spin_moments_μB": {"Ti": 1.04}}, "without_it_on_the_same_k_points": {"sizes_of_spin_moments_μB": {"Ti": 1.05}}, "list_of_orders": [{"order": "the ground state's order (spins opposed in all of the Ti–Ti pairs at 3.07 Å and all at 3.89 Å)", "energy_meV_per_magnetic_atom": -85}, {"order": "spins opposed in all of the Ti–Ti pairs at 3.07 Å and none at 3.89 Å", "energy_meV_per_magnetic_atom": -45}, {"order": "parallel spins (0.2 μB on Ti)", "energy_meV_per_magnetic_atom": 0}]}, "ground_state": {"method": "r²SCAN", "program": "dft", "energy_above_hull_meV_per_atom": 89}, "notes_on_the_results": {"notes": ["By their coarse meshes of k-points, the list's energies can be several meV off.", "Spins are opposed in all of the Ti–Ti pairs at 3.07 Å and in all at 3.89 Å.", "This is the lowest state found from 20 collinear starts. The list's distances and energies, per Ti, are from rougher runs with fewer k-points, on one structure close to the final one. With the two compared states relaxed and with the full k-points, this state lies 51 meV per Ti below the state without moments."]}}